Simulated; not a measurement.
{"formula": "K5CuSb2", "space_group": "R-3m", "property": "dielectric response", "method": {"name": "r²SCAN perturbation theory for the field, and r²SCAN+rVV10 finite displacements for the vibrations, at 0 K", "program": "dft", "known_error": "In our tests against measurements, in r²SCAN, electronic permittivities over 5, in transition metals' compounds, were typically 16% too high (12 crystals), and static ones under 20 in those compounds were 13% off (10, mostly measured at room temperature)."}, "notes": ["In our tests on crystals that have gaps under 1.5 eV and no Pb or Bi, the electronic permittivity was up to 40% off.", "Our six compounds of Cu had electronic permittivities 15 to 38% too high.", "The indices and the reflectance, at normal incidence, hold well below the gap and above the vibrations, and the polarisability is by Clausius and Mossotti's relation. A single permittivity is a mean over directions, and the single index and the reflectance follow from the mean electronic permittivity. The principal indices are listed lowest first, and the birefringence is their spread.", "Tensors have x along a and y in the plane of a and b, and a Born tensor is that of the atom at its site's listed position, with a row for each direction of the field. An element's sites are numbered in the structure's order.", "The listed frequencies are harmonic, at Γ and transverse, with each degenerate set given once. Stability away from Γ wasn't calculated.", "The values leave out spin–orbit coupling.", "The remaining notes are on the crystal's structure and ground state.", "The gap in r²SCAN+rVV10 is typically 20 to 30% too narrow, by our tests.", "With spin–orbit coupling a gap in r²SCAN+rVV10 is usually too narrow, so it needn't be nearer the real one than the gap without."], "caution": "Some of these results are doubtful; see the notes after them.", "structure": {"cell": {"a": 5.892, "c": 27.878}, "sites": [["K", "3a", 0, 0, 0], ["K", "6c", 0, 0, 0.1364], ["K", "6c", 0, 0, 0.2834], ["Cu", "3b", 0, 0, 0.5], ["Sb", "6c", 0, 0, 0.4114]], "relaxed_in": "r²SCAN+rVV10", "starting_structure": "a calculated one from the Materials Project"}, "values": {"static_permittivity": 12.1, "electronic_permittivity": 5.74, "ionic_permittivity": 6.36, "refractive_index": 2.4, "principal_refractive_indices": [2.249, 2.249, 2.668], "birefringence": 0.42, "reflectance_below_the_gap": 0.169, "electronic_polarisability_Å3_per_formula_unit": 40.9, "static_permittivity_tensor": [[9.47, 0, 0], [0, 9.47, 0], [0, 0, 17.4]], "electronic_permittivity_tensor": [[5.06, 0, 0], [0, 5.06, 0], [0, 0, 7.12]], "born_charges_e": [{"site": "K1", "mean": 1.24, "tensor": [[1.17, 0, 0], [0, 1.17, 0], [0, 0, 1.38]]}, {"site": "K2", "mean": 0.99, "tensor": [[1.11, 0, 0], [0, 1.11, 0], [0, 0, 0.76]]}, {"site": "K3", "mean": 0.87, "tensor": [[0.78, 0, 0], [0, 0.78, 0], [0, 0, 1.06]]}, {"site": "Cu", "mean": -0.13, "tensor": [[-0.92, 0, 0], [0, -0.92, 0], [0, 0, 1.46]]}, {"site": "Sb", "mean": -2.42, "tensor": [[-2.02, 0, 0], [0, -2.02, 0], [0, 0, -3.24]]}], "infrared_active_frequencies_cm-1": [56, 59, 82, 90, 96, 122, 137, 248], "permittivity_that_each_adds": [3.01, 0.07, 1.53, 0.15, 1.17, 0.13, 0.18, 0.12], "other_optical_frequencies_cm-1": [38, 83, 103, 111, 137, 146], "highest_polar_longitudinal_frequency_cm-1": 255}, "ground_state": {"method": "r²SCAN+rVV10", "program": "dft", "energy_above_hull_meV_per_atom": 4, "magnetic_order": "none"}, "notes_on_the_results": {"notes": ["The least direct gap is only 1.48 eV in r²SCAN+rVV10, whose gaps are usually too narrow, so the electronic permittivity and the figures that grow with it may be too large. In our tests r²SCAN's ε∞ was 7% above measurement in GaAs, but 29% in Cu₂O, whose band edge has d states.", "Of the 6.36 that the ions add to the mean permittivity, 3.01 comes from the vibration at 56 cm⁻¹ (kinetic energy 70% K and 23% Sb), 1.53 from that at 82 cm⁻¹ (52% K, 34% Sb and 13% Cu) and 1.17 from that at 96 cm⁻¹ (52% K and 47% Cu). The polar vibrations' mean frequency, weighted by what each adds and taken over inverse squares, is 68 cm⁻¹.", "The lowest optical vibration's kinetic energy is 81% Sb and 19% K, and the highest one's 78% Cu and 22% Sb.", "The structure's symmetry forbids piezoelectricity.", "The remaining notes are on the crystal's structure and ground state.", "An estimate puts this formula's other structure higher. It rests on a stored DFT result in the DFT code's r²SCAN, shifted by a fit to the scale of the DFT code's r²SCAN+rVV10. Only the shift depends on a structure that a learned potential relaxed."]}, "run_times": {"this_property": ["r²SCAN+rVV10 finite-difference Γ-point phonons with their ground state (8 atoms, 108 k-points): 40 s on 16 vCPUs (Intel Xeon).", "r²SCAN DFPT permittivity and Born charges with their ground state (8 atoms, 108 k-points, further k-points of its own for the field's response): 21 s on 16 vCPUs (AMD EPYC).", "Together these used 16 vCPU-minutes."]}}